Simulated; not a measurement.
{"material": "NbRh on AlN(000-1)", "family": "contacts to nitride semiconductors", "design": {"semiconductor": "AlN", "face": "(000-1)", "contact": "NbRh"}, "name": "NbRh on AlN(000-1)", "semiconductor": "AlN", "semiconductor_face": "(000-1)", "contact": "NbRh", "contact_structure": "relaxed from COD 2310202", "contact_space_group": "P4/mmm", "spin": "none, so any magnetic order is left out", "terminating_element": null, "segregated_element": null, "method": "Periodic cells of alternating semiconductor and contact, each with two interfaces and its own orientation of the contact, which takes the strain. The learned potential PET-MAD chose each cell's endings and arrangement. Our DFT code then relaxed all but the semiconductor's middle in r²SCAN (PAW, 480 eV). A barrier joins r²SCAN's Fermi level to the bulk's HSE06 band edges through the electrostatic potential in that middle, with spin–orbit coupling in the valence edge. It is the named face's, and the interface energy is the mean of that face's and the opposite one's. The interface energy is against the bulk semiconductor and the strained contact, whose strain energy is the learned potential's, at the chemical potentials given, which are in the middle of any range that is left free, and against the pure element for any added atoms. That with no reservoir has each cell at the potentials that favour it least, of those that the two crystals allow. A relaxation has settled once its forces are under 0.12 eV/Å and the next step promises under 0.03 eV, or once they are under 0.35 eV/Å and two steps have gained under 0.03 eV.", "check_against_measurements": {"summary": "This method failed its comparison with measurements on such contacts. Against published electron barriers of 13 contacts on GaN and AlN, it was 1.16 eV off (root mean square), though studies of n-type and p-type layers differ by more than that among themselves. Within one study, the difference between two contacts was 1.00 eV off, which is worse than the 0.42 eV of predicting none. AlGaN₂, BN, most compounds and interface energies are unchecked. That comparison came before the search was made to favour stoichiometric faces, and a rerun of most of its cases was still worse than predicting none. The calculated gaps of GaN and AlN are 3.15 and 5.61 eV, against a measured 3.43 (Liu et al., MRS Proceedings) and 6.02 (Physical Review B 82, 075208, 2010). So these values are this method's, and aren't known to be a real contact's.", "properties": {}}, "notes": ["on this polar face the barrier is rough, as the potential's slope in the semiconductor's middle is followed in a straight line to the face", "every interface is clean and at 0 K; the search lets the outer 3 to 4 Å of each crystal mix, which for a reactive metal can take up most or all of the contact, as that may be only 11 Å thick", "the search is short and can miss the lowest arrangement, and the barriers have no image lowering or band bending", "the k-mesh is shifted to leave out the zone's centre, so states at a band's very edge aren't sampled; a negative barrier means that the Fermi level lies in the band, and its size is rough", "VASP supplied the band edges' small steps from the k-mesh to the true extrema, and the spin–orbit shift", "in choosing the cells, any more or less N than a stoichiometric face has was priced at whichever end of the semiconductor's range of chemical potentials favours it least", "the search could add or remove outer atoms, so the element that meets the contact needn't be the one that usually ends this face"], "electron_barrier_eV": 2.33, "hole_barrier_eV": 3.28, "hse06_band_gap_eV": 5.61, "interface_energy_J_per_m2": 1.91, "interface_energy_with_no_reservoir_J_per_m2": 2.15, "values_are": "means over the cells", "cells_without_a_result": 0, "barrier_standard_error_eV": 0.16, "barrier_standard_error_is": "from the 0.27 eV by which such a contact's cells usually scatter", "chemical_potentials_against_the_elements_eV": {"Al": -1.63, "N": -1.63, "Nb": -0.45, "Rh": -0.45}, "cells": [{"contact_face": "(101)", "contact_strains_percent": [-2.7, -5.6], "area_angstrom2": 25.1, "formula": "Al27N27Nb10Rh14", "electron_barrier_eV": 2.13, "hole_barrier_eV": 3.48, "interface_energy_J_per_m2": 1.95, "rough_electron_barrier_at_the_opposite_face_eV": 2.92, "k_mesh": [6, 6, 1], "largest_force_eV_per_angstrom": 0.13, "relaxation_settled": true, "thickest_mixed_layer_angstrom": 0.0, "contact_atoms": 24, "contact_atoms_over_3.6_angstrom_from_the_semiconductors": 16, "structure_from_the_learned_potential": {"lattice_angstrom": [[4.659, 2.69, 0.0], [-4.659, 2.69, 0.0], [2.486, -0.511, 36.763]], "species": ["Nb", "Rh", "Rh", "Nb", "Nb", "Rh", "Rh", "Rh", "Al", "Al", "Al", "N", "N", "N", "Al", "Al", "Al", "N", "N", "N", "Al", "Al", "Al", "N", "N", "N", "Al", "Al", "Al", "N", "N", "N", "Al", "Al", "Al", "N", "N", "N", "Al", "Al", "Al", "N", "N", "N", "Al", "Al", "Al", "N", "N", "N", "Al", "Al", "Al", "N", "N", "N", "Al", "Al", "Al", "N", "N", "N", "Nb", "Rh", "Rh", "Rh", "Rh", "Nb", "Nb", "Rh", "Nb", "Nb", "Rh", "Rh", "Nb", "Nb", "Rh", "Rh"], "cartesian_positions_angstrom": [[2.28, 2.326, -15.089], [-2.391, 2.271, -15.013], [-0.053, 0.906, -15.02], [-0.083, 3.595, -14.883], [-3.21, 3.507, -12.726], [-0.862, 2.175, -12.75], [1.474, 3.525, -12.716], [-0.897, 4.856, -12.684], [-1.496, 2.684, -10.311], [1.544, 2.724, -10.281], [-0.038, 5.348, -10.253], [-3.105, 3.579, -9.764], [-1.556, 0.9, -9.644], [0.006, 3.586, -9.609], [-3.104, 3.584, -7.78], [-1.556, 0.899, -7.739], [-0.0, 3.585, -7.723], [0.008, 0.009, -7.18], [1.556, 2.676, -7.178], [-1.564, 2.693, -7.175], [-1.558, 2.691, -5.265], [0.004, 0.003, -5.267], [1.555, 2.684, -5.266], [1.552, 0.896, -4.679], [-1.553, 0.896, -4.688], [0.0, 3.586, -4.692], [1.553, 0.897, -2.781], [-1.553, 0.897, -2.781], [0.0, 3.586, -2.781], [-1.553, 2.69, -2.193], [0.0, 0.0, -2.193], [1.553, 2.69, -2.193], [-1.553, 2.69, -0.294], [0.0, 0.0, -0.294], [1.553, 2.69, -0.294], [1.553, 0.897, 0.294], [-1.553, 0.897, 0.294], [0.0, 3.586, 0.294], [1.553, 0.897, 2.193], [-1.553, 0.897, 2.193], [0.0, 3.586, 2.193], [-1.553, 2.69, 2.781], [0.0, 0.0, 2.781], [1.553, 2.69, 2.781], [-1.551, 2.69, 4.671], [0.0, 0.0, 4.672], [1.554, 2.689, 4.672], [1.554, 0.893, 5.281], [-1.554, 0.898, 5.282], [0.002, 3.587, 5.283], [-3.104, 3.578, 7.163], [-1.558, 0.903, 7.165], [0.004, 3.59, 7.167], [1.554, 2.674, 7.776], [-0.012, 0.01, 7.783], [-1.541, 2.697, 7.791], [1.551, 2.609, 9.646], [4.591, 2.727, 9.66], [-1.482, 2.728, 9.675], [0.078, 3.626, 10.263], [3.031, 3.619, 10.273], [-3.11, 3.504, 10.281], [1.55, 4.464, 11.826], [1.573, 1.627, 12.432], [3.727, 3.178, 12.441], [-0.656, 3.222, 12.45], [0.982, 3.24, 14.566], [-1.378, 1.903, 14.611], [-3.747, 3.202, 14.624], [-1.4, 4.551, 14.67], [2.4, 3.079, 16.999], [0.07, 4.419, 17.018], [0.081, 1.728, 16.968], [-2.256, 3.072, 17.018], [1.546, 1.566, 19.39], [-0.797, 2.896, 19.377], [3.87, 2.929, 19.373], [1.55, 4.257, 19.382]]}, "structure_relaxed_in_r2scan": {"lattice_angstrom": [[4.659, 2.69, 0.0], [-4.659, 2.69, 0.0], [2.357, -0.62, 36.818]], "species": ["Nb", "Rh", "Rh", "Nb", "Nb", "Rh", "Rh", "Rh", "Al", "Al", "Al", "N", "N", "N", "Al", "Al", "Al", "N", "N", "N", "Al", "Al", "Al", "N", "N", "N", "Al", "Al", "Al", "N", "N", "N", "Al", "Al", "Al", "N", "N", "N", "Al", "Al", "Al", "N", "N", "N", "Al", "Al", "Al", "N", "N", "N", "Al", "Al", "Al", "N", "N", "N", "Al", "Al", "Al", "N", "N", "N", "Nb", "Rh", "Rh", "Rh", "Rh", "Nb", "Nb", "Rh", "Nb", "Nb", "Rh", "Rh", "Nb", "Nb", "Rh", "Rh"], "cartesian_positions_angstrom": [[2.308, 2.411, -15.174], [-2.348, 2.358, -15.058], [-0.025, 1.018, -15.064], [-0.048, 3.701, -14.78], [-3.19, 3.55, -12.761], [-0.843, 2.24, -12.739], [1.516, 3.588, -12.712], [-0.88, 4.953, -12.689], [-1.502, 2.671, -10.306], [1.535, 2.725, -10.285], [-0.043, 5.338, -10.269], [-3.109, 3.576, -9.764], [-1.562, 0.891, -9.636], [-0.003, 3.578, -9.603], [-3.108, 3.58, -7.799], [-1.559, 0.893, -7.75], [-0.004, 3.58, -7.734], [0.006, 0.004, -7.173], [1.552, 2.671, -7.171], [-1.57, 2.689, -7.17], [-1.561, 2.689, -5.27], [0.002, 0.002, -5.272], [1.552, 2.68, -5.271], [1.551, 0.894, -4.672], [-1.555, 0.894, -4.682], [-0.002, 3.584, -4.686], [1.553, 0.897, -2.781], [-1.553, 0.897, -2.781], [0.0, 3.586, -2.781], [-1.553, 2.69, -2.193], [0.0, 0.0, -2.193], [1.553, 2.69, -2.193], [-1.553, 2.69, -0.294], [0.0, 0.0, -0.294], [1.553, 2.69, -0.294], [1.553, 0.897, 0.294], [-1.553, 0.897, 0.294], [0.0, 3.586, 0.294], [1.553, 0.897, 2.193], [-1.553, 0.897, 2.193], [0.0, 3.586, 2.193], [-1.553, 2.69, 2.781], [0.0, 0.0, 2.781], [1.553, 2.69, 2.781], [-1.545, 2.69, 4.675], [0.005, -0.0, 4.676], [1.559, 2.688, 4.676], [1.56, 0.893, 5.271], [-1.548, 0.898, 5.273], [0.009, 3.587, 5.274], [-3.092, 3.578, 7.164], [-1.545, 0.9, 7.167], [0.017, 3.588, 7.168], [1.567, 2.675, 7.759], [0.004, 0.006, 7.76], [-1.53, 2.695, 7.766], [1.572, 2.607, 9.65], [4.616, 2.726, 9.653], [-1.468, 2.725, 9.663], [0.087, 3.62, 10.235], [3.063, 3.616, 10.242], [-3.089, 3.513, 10.254], [1.576, 4.454, 11.831], [1.629, 1.591, 12.473], [3.747, 3.198, 12.435], [-0.586, 3.242, 12.431], [0.918, 3.25, 14.647], [-1.436, 1.954, 14.559], [-3.842, 3.198, 14.632], [-1.484, 4.574, 14.646], [2.373, 3.112, 17.011], [0.015, 4.413, 17.108], [0.028, 1.748, 16.962], [-2.314, 3.097, 16.982], [1.489, 1.603, 19.4], [-0.888, 2.869, 19.403], [3.802, 2.937, 19.42], [1.486, 4.267, 19.428]]}}, {"contact_face": "(100)", "contact_strains_percent": [0.8, -5.6], "area_angstrom2": 41.8, "formula": "Al45N45Nb16Rh17", "electron_barrier_eV": 2.55, "hole_barrier_eV": 3.06, "interface_energy_J_per_m2": 2.19, "rough_electron_barrier_at_the_opposite_face_eV": 2.69, "k_mesh": [6, 4, 1], "largest_force_eV_per_angstrom": 0.065, "relaxation_settled": true, "thickest_mixed_layer_angstrom": 0.0, "contact_atoms": 33, "contact_atoms_over_3.6_angstrom_from_the_semiconductors": 21, "structure_from_the_learned_potential": {"lattice_angstrom": [[4.659, 2.69, 0.0], [-6.212, 5.38, 0.0], [-0.604, -1.208, 35.042]], "species": ["Rh", "Rh", "Rh", "Rh", "Nb", "Nb", "Nb", "Nb", "Rh", "Rh", "Rh", "Rh", "Al", "Al", "Al", "Al", "Al", "N", "N", "N", "N", "N", "Al", "Al", "Al", "Al", "Al", "N", "N", "N", "N", "N", "Al", "Al", "Al", "Al", "Al", "N", "N", "N", "N", "N", "Al", "Al", "Al", "Al", "Al", "N", "N", "N", "N", "N", "Al", "Al", "Al", "Al", "Al", "N", "N", "N", "N", "N", "Al", "Al", "Al", "Al", "Al", "N", "N", "N", "N", "N", "Al", "Al", "Al", "Al", "Al", "N", "N", "N", "N", "N", "Al", "Al", "Al", "Al", "Al", "N", "N", "N", "N", "N", "Al", "Al", "Al", "Al", "Al", "N", "N", "N", "N", "N", "Rh", "Nb", "Nb", "Nb", "Nb", "Rh", "Rh", "Rh", "Rh", "Nb", "Nb", "Nb", "Nb", "Rh", "Rh", "Rh", "Rh", "Nb", "Nb", "Nb", "Nb"], "cartesian_positions_angstrom": [[3.43, 2.49, -15.154], [-0.784, 4.422, -15.164], [-3.117, 3.082, -15.046], [1.11, 1.144, -15.045], [-0.644, 6.808, -13.75], [-2.955, 5.473, -13.648], [-0.998, 2.08, -13.526], [1.295, 3.487, -13.541], [-0.869, 4.492, -12.353], [3.446, 2.388, -12.349], [-3.192, 3.195, -12.19], [1.166, 1.022, -12.191], [-3.051, 5.409, -10.437], [1.591, 2.734, -10.308], [-1.492, 2.698, -10.312], [-0.03, 5.357, -10.158], [4.626, 2.675, -10.158], [-3.098, 3.6, -9.742], [-4.64, 6.273, -9.74], [3.096, 3.63, -9.628], [0.034, 3.554, -9.628], [-1.568, 6.267, -9.618], [-3.1, 3.595, -7.767], [-4.649, 6.277, -7.766], [-1.564, 6.269, -7.715], [3.096, 3.6, -7.716], [0.007, 3.57, -7.716], [0.005, 0.008, -7.193], [0.011, 5.379, -7.193], [-3.116, 5.373, -7.182], [1.559, 2.674, -7.17], [-1.563, 2.702, -7.17], [-3.111, 5.375, -5.26], [-1.556, 2.695, -5.255], [0.005, 5.38, -5.266], [0.004, 0.004, -5.266], [1.556, 2.683, -5.255], [1.553, 0.893, -4.685], [-3.108, 3.586, -4.685], [-1.554, 6.275, -4.701], [3.107, 3.587, -4.692], [0.002, 3.587, -4.692], [1.553, 0.897, -2.781], [-3.106, 3.586, -2.781], [-1.553, 6.276, -2.781], [3.106, 3.586, -2.781], [0.0, 3.586, -2.781], [-3.106, 5.38, -2.193], [-1.553, 2.69, -2.193], [0.0, 5.38, -2.193], [0.0, 0.0, -2.193], [1.553, 2.69, -2.193], [-3.106, 5.38, -0.294], [-1.553, 2.69, -0.294], [0.0, 5.38, -0.294], [0.0, 0.0, -0.294], [1.553, 2.69, -0.294], [1.553, 0.897, 0.294], [-3.106, 3.586, 0.294], [-1.553, 6.276, 0.294], [3.106, 3.586, 0.294], [0.0, 3.586, 0.294], [1.553, 0.897, 2.193], [-3.106, 3.586, 2.193], [-1.553, 6.276, 2.193], [3.106, 3.586, 2.193], [0.0, 3.586, 2.193], [-3.106, 5.38, 2.781], [-1.553, 2.69, 2.781], [0.0, 5.38, 2.781], [0.0, 0.0, 2.781], [1.553, 2.69, 2.781], [-3.106, 5.38, 4.676], [-1.551, 2.69, 4.67], [-0.0, 5.378, 4.672], [0.004, 0.001, 4.674], [1.553, 2.689, 4.68], [1.553, 0.894, 5.29], [-3.106, 3.583, 5.277], [-1.551, 6.276, 5.277], [3.109, 3.589, 5.274], [-0.005, 3.588, 5.286], [3.11, 3.589, 7.158], [-1.551, 6.278, 7.16], [-3.102, 3.584, 7.159], [-0.005, 3.589, 7.175], [-4.662, 6.272, 7.187], [1.558, 2.706, 7.756], [-3.09, 5.368, 7.771], [-1.57, 8.058, 7.787], [0.005, 5.388, 7.788], [-1.562, 2.687, 7.802], [1.584, 2.681, 9.628], [-3.093, 5.386, 9.648], [0.011, 5.39, 9.664], [-6.208, 5.371, 9.688], [-1.575, 2.678, 9.688], [-4.649, 6.272, 10.09], [0.0, 3.586, 10.216], [-1.54, 6.253, 10.305], [3.107, 3.584, 10.328], [-3.114, 3.601, 10.336], [1.396, 1.157, 12.155], [0.196, 3.214, 12.21], [-1.446, 6.025, 12.398], [-3.385, 3.989, 12.398], [3.183, 3.408, 12.485], [-1.477, 3.351, 14.087], [0.908, 4.713, 14.107], [-5.617, 5.226, 14.245], [-3.307, 6.564, 14.249], [-1.184, 5.591, 15.632], [3.055, 3.624, 15.529], [-3.532, 4.278, 15.692], [0.722, 2.282, 15.362], [-1.366, 3.214, 17.003], [-3.377, 6.674, 17.023], [0.953, 4.561, 17.039], [-5.692, 5.328, 17.049], [-1.219, 5.621, 18.462], [3.057, 3.597, 18.503], [-3.543, 4.269, 18.508], [0.73, 2.251, 18.461]]}, "structure_relaxed_in_r2scan": {"lattice_angstrom": [[4.659, 2.69, 0.0], [-6.212, 5.38, 0.0], [-0.545, -1.263, 34.988]], "species": ["Rh", "Rh", "Rh", "Rh", "Nb", "Nb", "Nb", "Nb", "Rh", "Rh", "Rh", "Rh", "Al", "Al", "Al", "Al", "Al", "N", "N", "N", "N", "N", "Al", "Al", "Al", "Al", "Al", "N", "N", "N", "N", "N", "Al", "Al", "Al", "Al", "Al", "N", "N", "N", "N", "N", "Al", "Al", "Al", "Al", "Al", "N", "N", "N", "N", "N", "Al", "Al", "Al", "Al", "Al", "N", "N", "N", "N", "N", "Al", "Al", "Al", "Al", "Al", "N", "N", "N", "N", "N", "Al", "Al", "Al", "Al", "Al", "N", "N", "N", "N", "N", "Al", "Al", "Al", "Al", "Al", "N", "N", "N", "N", "N", "Al", "Al", "Al", "Al", "Al", "N", "N", "N", "N", "N", "Rh", "Nb", "Nb", "Nb", "Nb", "Rh", "Rh", "Rh", "Rh", "Nb", "Nb", "Nb", "Nb", "Rh", "Rh", "Rh", "Rh", "Nb", "Nb", "Nb", "Nb"], "cartesian_positions_angstrom": [[3.409, 2.49, -15.195], [-0.797, 4.41, -15.208], [-3.149, 3.078, -15.077], [1.1, 1.122, -15.075], [-0.654, 6.819, -13.739], [-2.957, 5.445, -13.625], [-1.005, 2.063, -13.537], [1.282, 3.483, -13.569], [-0.879, 4.48, -12.424], [3.422, 2.371, -12.42], [-3.178, 3.148, -12.218], [1.127, 1.05, -12.222], [-3.036, 5.419, -10.455], [1.606, 2.748, -10.307], [-1.469, 2.705, -10.311], [-0.06, 5.343, -10.216], [4.599, 2.66, -10.217], [-3.108, 3.597, -9.768], [-4.648, 6.266, -9.763], [3.108, 3.641, -9.603], [0.051, 3.562, -9.602], [-1.564, 6.272, -9.6], [-3.105, 3.591, -7.809], [-4.654, 6.273, -7.806], [-1.56, 6.272, -7.733], [3.103, 3.602, -7.73], [0.013, 3.575, -7.729], [0.009, 0.01, -7.174], [0.014, 5.382, -7.175], [-3.12, 5.37, -7.186], [1.564, 2.669, -7.161], [-1.565, 2.709, -7.162], [-3.112, 5.375, -5.279], [-1.559, 2.698, -5.266], [0.007, 5.382, -5.273], [0.006, 0.005, -5.272], [1.557, 2.68, -5.265], [1.556, 0.893, -4.674], [-3.108, 3.59, -4.674], [-1.555, 6.275, -4.69], [3.108, 3.589, -4.683], [0.003, 3.587, -4.683], [1.553, 0.897, -2.781], [-3.106, 3.586, -2.781], [-1.553, 6.276, -2.781], [3.106, 3.586, -2.781], [0.0, 3.586, -2.781], [-3.106, 5.38, -2.193], [-1.553, 2.69, -2.193], [0.0, 5.38, -2.193], [0.0, 0.0, -2.193], [1.553, 2.69, -2.193], [-3.106, 5.38, -0.294], [-1.553, 2.69, -0.294], [0.0, 5.38, -0.294], [0.0, 0.0, -0.294], [1.553, 2.69, -0.294], [1.553, 0.897, 0.294], [-3.106, 3.586, 0.294], [-1.553, 6.276, 0.294], [3.106, 3.586, 0.294], [0.0, 3.586, 0.294], [1.553, 0.897, 2.193], [-3.106, 3.586, 2.193], [-1.553, 6.276, 2.193], [3.106, 3.586, 2.193], [0.0, 3.586, 2.193], [-3.106, 5.38, 2.781], [-1.553, 2.69, 2.781], [0.0, 5.38, 2.781], [0.0, 0.0, 2.781], [1.553, 2.69, 2.781], [-3.11, 5.384, 4.682], [-1.553, 2.694, 4.674], [-0.002, 5.38, 4.678], [0.002, 0.004, 4.679], [1.55, 2.692, 4.689], [1.551, 0.898, 5.282], [-3.107, 3.587, 5.264], [-1.553, 6.279, 5.265], [3.108, 3.595, 5.26], [-0.008, 3.591, 5.278], [3.108, 3.594, 7.154], [-1.555, 6.284, 7.161], [-3.104, 3.588, 7.157], [-0.008, 3.596, 7.184], [-4.665, 6.275, 7.194], [1.558, 2.712, 7.726], [-3.092, 5.371, 7.749], [-1.576, 8.064, 7.764], [0.002, 5.399, 7.766], [-1.567, 2.691, 7.782], [1.595, 2.683, 9.615], [-3.096, 5.39, 9.646], [0.014, 5.404, 9.661], [-6.214, 5.384, 9.688], [-1.584, 2.681, 9.689], [-4.652, 6.282, 10.052], [0.006, 3.591, 10.154], [-1.542, 6.257, 10.282], [3.105, 3.588, 10.316], [-3.118, 3.619, 10.332], [1.349, 1.177, 12.129], [0.199, 3.254, 12.153], [-1.437, 5.97, 12.36], [-3.424, 4.022, 12.417], [3.245, 3.356, 12.51], [-1.438, 3.246, 14.009], [0.99, 4.609, 14.055], [-5.615, 5.151, 14.177], [-3.282, 6.509, 14.175], [-1.133, 5.5, 15.503], [3.081, 3.552, 15.508], [-3.51, 4.24, 15.644], [0.751, 2.199, 15.291], [-1.352, 3.165, 16.932], [-3.331, 6.581, 16.964], [0.966, 4.516, 16.972], [-5.655, 5.229, 16.991], [-1.19, 5.549, 18.353], [3.087, 3.536, 18.428], [-3.51, 4.197, 18.494], [0.766, 2.176, 18.348]]}}, {"contact_face": "(100)", "contact_strains_percent": [-5.6, -5.9], "area_angstrom2": 58.5, "formula": "Al63N63Nb30Rh31", "electron_barrier_eV": 2.31, "hole_barrier_eV": 3.3, "interface_energy_J_per_m2": 1.59, "rough_electron_barrier_at_the_opposite_face_eV": 2.99, "k_mesh": [6, 4, 1], "largest_force_eV_per_angstrom": 0.097, "relaxation_settled": true, "thickest_mixed_layer_angstrom": 0.0, "contact_atoms": 61, "contact_atoms_over_3.6_angstrom_from_the_semiconductors": 45, "structure_from_the_learned_potential": {"lattice_angstrom": [[4.659, 2.69, 0.0], [-7.765, 8.069, 0.0], [2.748, -1.649, 39.001]], "species": ["Rh", "Rh", "Rh", "Rh", "Rh", "Rh", "Nb", "Nb", "Nb", "Nb", "Nb", "Nb", "Rh", "Rh", "Rh", "Rh", "Rh", "Rh", "Al", "Al", "Al", "Al", "Al", "Al", "Al", "N", "N", "N", "N", "N", "N", "N", "Al", "Al", "Al", "Al", "Al", "Al", "Al", "N", "N", "N", "N", "N", "N", "N", "Al", "Al", "Al", "Al", "Al", "Al", "Al", "N", "N", "N", "N", "N", "N", "N", "Al", "Al", "Al", "Al", "Al", "Al", "Al", "N", "N", "N", "N", "N", "N", "N", "Al", "Al", "Al", "Al", "Al", "Al", "Al", "N", "N", "N", "N", "N", "N", "N", "Al", "Al", "Al", "Al", "Al", "Al", "Al", "N", "N", "N", "N", "N", "N", "N", "Al", "Al", "Al", "Al", "Al", "Al", "Al", "N", "N", "N", "N", "N", "N", "N", "Al", "Al", "Al", "Al", "Al", "Al", "Al", "N", "N", "N", "N", "N", "N", "N", "Al", "Al", "Al", "Al", "Al", "Al", "Al", "N", "N", "N", "N", "N", "N", "N", "Rh", "Nb", "Nb", "Nb", "Nb", "Nb", "Nb", "Rh", "Rh", "Rh", "Rh", "Rh", "Rh", "Nb", "Nb", "Nb", "Nb", "Nb", "Nb", "Rh", "Rh", "Rh", "Rh", "Rh", "Rh", "Nb", "Nb", "Nb", "Nb", "Nb", "Nb", "Rh", "Rh", "Rh", "Rh", "Rh", "Rh", "Nb", "Nb", "Nb", "Nb", "Nb", "Nb"], "cartesian_positions_angstrom": [[-3.674, 4.014, -15.078], [2.882, 3.419, -15.382], [-5.188, 6.631, -15.627], [-2.855, 7.975, -15.665], [0.547, 2.066, -15.464], [-1.363, 5.388, -15.166], [-1.505, 2.936, -13.694], [0.398, -0.398, -14.158], [-3.456, 6.358, -13.56], [2.711, 1.012, -14.117], [0.843, 4.213, -13.713], [-1.106, 7.613, -13.545], [-3.598, 3.88, -12.257], [3.005, 3.179, -12.448], [-5.523, 7.252, -12.282], [-3.234, 8.734, -12.082], [0.627, 1.837, -12.564], [-1.294, 5.218, -12.365], [-0.018, 5.368, -10.194], [-1.515, 8.079, -10.294], [1.529, 2.656, -10.297], [-7.722, 8.108, -10.354], [-4.67, 8.076, -10.068], [-1.501, 2.695, -10.472], [-3.077, 5.414, -10.265], [-1.556, 6.31, -9.634], [-0.006, 3.574, -9.68], [-3.082, 8.992, -9.654], [1.541, 0.903, -9.594], [-4.636, 6.253, -9.619], [-3.079, 3.574, -9.743], [3.1, 3.595, -9.759], [-1.557, 6.284, -7.718], [-0.006, 3.576, -7.762], [-3.094, 8.981, -7.722], [1.536, 0.907, -7.701], [-4.656, 6.258, -7.703], [-3.092, 3.578, -7.774], [3.101, 3.59, -7.796], [-3.098, 5.36, -7.174], [-1.554, 2.682, -7.197], [-4.654, 8.067, -7.183], [0.008, 5.38, -7.204], [-1.558, 8.071, -7.153], [1.556, 2.706, -7.182], [-3.125, 10.767, -7.17], [-4.657, 8.071, -5.259], [-3.101, 5.37, -5.258], [-1.554, 8.069, -5.246], [-1.553, 2.686, -5.274], [0.007, 5.376, -5.274], [-0.01, 0.006, -5.258], [1.555, 2.699, -5.267], [1.552, 0.899, -4.696], [-4.655, 6.275, -4.69], [-3.107, 8.969, -4.685], [-3.105, 3.58, -4.689], [-1.549, 6.271, -4.691], [3.102, 3.59, -4.682], [-0.004, 3.586, -4.695], [1.553, 0.897, -2.781], [-4.659, 6.276, -2.781], [-3.106, 8.966, -2.781], [-3.106, 3.586, -2.781], [-1.553, 6.276, -2.781], [3.106, 3.586, -2.781], [0.0, 3.586, -2.781], [-4.659, 8.069, -2.193], [-3.106, 5.38, -2.193], [-1.553, 8.069, -2.193], [-1.553, 2.69, -2.193], [0.0, 5.38, -2.193], [0.0, 0.0, -2.193], [1.553, 2.69, -2.193], [-4.659, 8.069, -0.294], [-3.106, 5.38, -0.294], [-1.553, 8.069, -0.294], [-1.553, 2.69, -0.294], [0.0, 5.38, -0.294], [0.0, 0.0, -0.294], [1.553, 2.69, -0.294], [1.553, 0.897, 0.294], [-4.659, 6.276, 0.294], [-3.106, 8.966, 0.294], [-3.106, 3.586, 0.294], [-1.553, 6.276, 0.294], [3.106, 3.586, 0.294], [0.0, 3.586, 0.294], [1.553, 0.897, 2.193], [-4.659, 6.276, 2.193], [-3.106, 8.966, 2.193], [-3.106, 3.586, 2.193], [-1.553, 6.276, 2.193], [3.106, 3.586, 2.193], [0.0, 3.586, 2.193], [-4.659, 8.069, 2.781], [-3.106, 5.38, 2.781], [-1.553, 8.069, 2.781], [-1.553, 2.69, 2.781], [0.0, 5.38, 2.781], [0.0, 0.0, 2.781], [1.553, 2.69, 2.781], [-4.657, 8.069, 4.672], [-3.106, 5.38, 4.668], [-1.553, 8.07, 4.675], [-1.551, 2.69, 4.676], [-0.0, 5.38, 4.668], [0.0, -0.003, 4.675], [1.556, 2.69, 4.67], [1.555, 0.896, 5.276], [-4.656, 6.275, 5.285], [-3.107, 8.962, 5.29], [-3.11, 3.589, 5.278], [-1.555, 6.274, 5.282], [3.106, 3.584, 5.28], [0.004, 3.59, 5.277], [1.554, 0.899, 7.159], [0.011, 3.592, 7.161], [-3.11, 8.966, 7.181], [-4.655, 6.274, 7.169], [-3.112, 3.591, 7.16], [3.104, 3.579, 7.168], [-1.555, 6.273, 7.165], [-7.753, 8.074, 7.771], [-1.552, 2.7, 7.742], [-1.547, 8.063, 7.777], [-4.671, 8.061, 7.798], [1.547, 2.681, 7.79], [-3.102, 5.375, 7.805], [-0.004, 5.389, 7.795], [0.006, 0.043, 9.655], [-1.522, 2.685, 9.597], [-1.546, 8.076, 9.645], [-4.686, 8.052, 9.682], [1.563, 2.693, 9.694], [-3.095, 5.358, 9.691], [-0.014, 5.396, 9.677], [3.106, 3.608, 10.156], [-3.112, 8.964, 10.184], [-4.654, 6.249, 10.305], [1.559, 0.9, 10.357], [-0.01, 3.604, 10.254], [-1.571, 6.297, 10.322], [-3.087, 3.55, 10.29], [3.304, 3.322, 12.276], [-3.312, 9.238, 12.2], [-2.775, 2.855, 12.246], [-4.564, 5.97, 12.423], [1.392, 1.087, 12.538], [-1.899, 6.747, 12.366], [-0.118, 3.63, 12.371], [-2.271, 4.687, 13.902], [0.06, 6.037, 13.903], [1.58, 3.452, 14.359], [-0.773, 2.106, 14.411], [-4.177, 7.953, 14.164], [-1.788, 9.349, 14.175], [-4.308, 5.554, 15.562], [-0.502, 4.338, 15.976], [-2.044, 7.014, 15.548], [1.835, 5.666, 16.02], [-3.987, 10.377, 15.376], [-6.321, 9.046, 15.626], [-0.294, 6.656, 17.608], [-1.809, 9.29, 16.997], [-0.629, 1.855, 17.238], [-2.612, 5.318, 17.611], [-4.135, 7.948, 16.994], [1.718, 3.208, 17.222], [-4.728, 6.272, 19.108], [-6.233, 8.881, 18.631], [-0.404, 4.165, 18.856], [-2.4, 7.62, 19.139], [-3.902, 10.225, 18.544], [1.912, 5.532, 18.872], [-0.205, 6.498, 20.445], [-2.193, 9.94, 20.729], [-0.556, 1.726, 20.138], [-2.529, 5.157, 20.453], [-4.511, 8.601, 20.696], [1.782, 3.076, 20.139], [-4.645, 6.118, 21.996], [-6.618, 9.534, 22.236], [-0.354, 4.06, 21.782], [-2.311, 7.459, 22.035], [-4.296, 10.892, 22.255], [1.975, 5.416, 21.784]]}, "structure_relaxed_in_r2scan": {"lattice_angstrom": [[4.659, 2.69, 0.0], [-7.765, 8.069, 0.0], [2.802, -1.555, 39.045]], "species": ["Rh", "Rh", "Rh", "Rh", "Rh", "Rh", "Nb", "Nb", "Nb", "Nb", "Nb", "Nb", "Rh", "Rh", "Rh", "Rh", "Rh", "Rh", "Al", "Al", "Al", "Al", "Al", "Al", "Al", "N", "N", "N", "N", "N", "N", "N", "Al", "Al", "Al", "Al", "Al", "Al", "Al", "N", "N", "N", "N", "N", "N", "N", "Al", "Al", "Al", "Al", "Al", "Al", "Al", "N", "N", "N", "N", "N", "N", "N", "Al", "Al", "Al", "Al", "Al", "Al", "Al", "N", "N", "N", "N", "N", "N", "N", "Al", "Al", "Al", "Al", "Al", "Al", "Al", "N", "N", "N", "N", "N", "N", "N", "Al", "Al", "Al", "Al", "Al", "Al", "Al", "N", "N", "N", "N", "N", "N", "N", "Al", "Al", "Al", "Al", "Al", "Al", "Al", "N", "N", "N", "N", "N", "N", "N", "Al", "Al", "Al", "Al", "Al", "Al", "Al", "N", "N", "N", "N", "N", "N", "N", "Al", "Al", "Al", "Al", "Al", "Al", "Al", "N", "N", "N", "N", "N", "N", "N", "Rh", "Nb", "Nb", "Nb", "Nb", "Nb", "Nb", "Rh", "Rh", "Rh", "Rh", "Rh", "Rh", "Nb", "Nb", "Nb", "Nb", "Nb", "Nb", "Rh", "Rh", "Rh", "Rh", "Rh", "Rh", "Nb", "Nb", "Nb", "Nb", "Nb", "Nb", "Rh", "Rh", "Rh", "Rh", "Rh", "Rh", "Nb", "Nb", "Nb", "Nb", "Nb", "Nb"], "cartesian_positions_angstrom": [[-3.809, 4.053, -15.168], [2.808, 3.445, -15.426], [-5.253, 6.575, -15.764], [-2.92, 7.96, -15.772], [0.46, 2.124, -15.481], [-1.476, 5.457, -15.234], [-1.666, 3.069, -13.863], [0.416, -0.481, -14.453], [-3.578, 6.412, -13.703], [2.654, 1.066, -14.042], [0.805, 4.134, -13.543], [-1.219, 7.668, -13.502], [-3.753, 3.993, -12.372], [2.975, 3.176, -12.562], [-5.632, 7.319, -12.332], [-3.288, 8.781, -12.146], [0.518, 1.743, -12.66], [-1.413, 5.233, -12.437], [-0.026, 5.378, -10.275], [-1.52, 8.072, -10.302], [1.543, 2.664, -10.377], [-7.733, 8.13, -10.347], [-4.681, 8.053, -10.125], [-1.51, 2.703, -10.42], [-3.085, 5.375, -10.28], [-1.566, 6.304, -9.635], [0.01, 3.586, -9.691], [-3.094, 8.992, -9.674], [1.554, 0.915, -9.607], [-4.636, 6.243, -9.615], [-3.082, 3.555, -9.7], [3.101, 3.604, -9.724], [-1.556, 6.277, -7.746], [0.0, 3.58, -7.794], [-3.102, 8.98, -7.758], [1.541, 0.912, -7.734], [-4.657, 6.257, -7.728], [-3.094, 3.572, -7.785], [3.099, 3.592, -7.808], [-3.101, 5.362, -7.162], [-1.548, 2.684, -7.178], [-4.655, 8.068, -7.172], [0.006, 5.377, -7.182], [-1.565, 8.071, -7.154], [1.556, 2.706, -7.167], [-3.12, 10.766, -7.168], [-4.657, 8.069, -5.27], [-3.102, 5.369, -5.267], [-1.559, 8.069, -5.261], [-1.55, 2.687, -5.28], [0.002, 5.376, -5.28], [-0.007, 0.006, -5.271], [1.552, 2.698, -5.274], [1.554, 0.899, -4.683], [-4.657, 6.273, -4.68], [-3.11, 8.97, -4.675], [-3.105, 3.58, -4.678], [-1.551, 6.274, -4.678], [3.104, 3.588, -4.674], [-0.002, 3.588, -4.678], [1.553, 0.897, -2.781], [-4.659, 6.276, -2.781], [-3.106, 8.966, -2.781], [-3.106, 3.586, -2.781], [-1.553, 6.276, -2.781], [3.106, 3.586, -2.781], [0.0, 3.586, -2.781], [-4.659, 8.069, -2.193], [-3.106, 5.38, -2.193], [-1.553, 8.069, -2.193], [-1.553, 2.69, -2.193], [0.0, 5.38, -2.193], [0.0, 0.0, -2.193], [1.553, 2.69, -2.193], [-4.659, 8.069, -0.294], [-3.106, 5.38, -0.294], [-1.553, 8.069, -0.294], [-1.553, 2.69, -0.294], [0.0, 5.38, -0.294], [0.0, 0.0, -0.294], [1.553, 2.69, -0.294], [1.553, 0.897, 0.294], [-4.659, 6.276, 0.294], [-3.106, 8.966, 0.294], [-3.106, 3.586, 0.294], [-1.553, 6.276, 0.294], [3.106, 3.586, 0.294], [0.0, 3.586, 0.294], [1.553, 0.897, 2.193], [-4.659, 6.276, 2.193], [-3.106, 8.966, 2.193], [-3.106, 3.586, 2.193], [-1.553, 6.276, 2.193], [3.106, 3.586, 2.193], [0.0, 3.586, 2.193], [-4.659, 8.069, 2.781], [-3.106, 5.38, 2.781], [-1.553, 8.069, 2.781], [-1.553, 2.69, 2.781], [0.0, 5.38, 2.781], [0.0, 0.0, 2.781], [1.553, 2.69, 2.781], [-4.656, 8.07, 4.678], [-3.107, 5.382, 4.676], [-1.555, 8.072, 4.684], [-1.555, 2.691, 4.684], [-0.003, 5.38, 4.676], [0.001, -0.004, 4.683], [1.557, 2.692, 4.675], [1.556, 0.898, 5.262], [-4.656, 6.277, 5.277], [-3.107, 8.962, 5.287], [-3.114, 3.592, 5.269], [-1.556, 6.277, 5.277], [3.108, 3.585, 5.271], [0.004, 3.589, 5.267], [1.556, 0.9, 7.154], [0.011, 3.594, 7.163], [-3.108, 8.968, 7.195], [-4.657, 6.274, 7.173], [-3.113, 3.595, 7.164], [3.1, 3.579, 7.173], [-1.554, 6.274, 7.175], [-7.751, 8.082, 7.74], [-1.553, 2.703, 7.711], [-1.544, 8.065, 7.765], [-4.673, 8.059, 7.779], [1.543, 2.678, 7.766], [-3.105, 5.38, 7.791], [-0.002, 5.39, 7.781], [0.002, 0.059, 9.639], [-1.514, 2.683, 9.58], [-1.553, 8.092, 9.659], [-4.695, 8.056, 9.682], [1.567, 2.69, 9.7], [-3.089, 5.36, 9.695], [-0.012, 5.395, 9.686], [3.108, 3.61, 10.107], [-3.128, 8.993, 10.123], [-4.645, 6.254, 10.309], [1.549, 0.899, 10.351], [-0.008, 3.598, 10.227], [-1.569, 6.312, 10.285], [-3.074, 3.546, 10.258], [3.23, 3.304, 12.264], [-3.268, 9.218, 12.158], [-2.741, 2.828, 12.2], [-4.531, 5.91, 12.421], [1.382, 1.137, 12.534], [-1.884, 6.732, 12.331], [-0.059, 3.56, 12.346], [-2.251, 4.676, 13.826], [0.062, 6.012, 13.824], [1.546, 3.479, 14.37], [-0.775, 2.134, 14.386], [-4.179, 7.944, 14.065], [-1.768, 9.352, 14.1], [-4.278, 5.515, 15.561], [-0.51, 4.36, 16.1], [-2.025, 6.996, 15.454], [1.812, 5.719, 15.922], [-4.014, 10.43, 15.193], [-6.298, 9.011, 15.679], [-0.333, 6.71, 17.6], [-1.822, 9.296, 16.909], [-0.623, 1.87, 17.179], [-2.623, 5.389, 17.596], [-4.124, 7.973, 16.897], [1.712, 3.222, 17.175], [-4.779, 6.377, 18.994], [-6.233, 8.912, 18.69], [-0.4, 4.198, 18.977], [-2.413, 7.664, 19.251], [-3.886, 10.229, 18.358], [1.89, 5.606, 18.695], [-0.243, 6.567, 20.422], [-2.266, 10.016, 20.726], [-0.579, 1.738, 20.083], [-2.553, 5.232, 20.418], [-4.511, 8.712, 20.704], [1.808, 3.116, 20.082], [-4.713, 6.262, 21.769], [-6.606, 9.563, 22.11], [-0.327, 4.019, 21.77], [-2.322, 7.495, 22.196], [-4.378, 11.097, 22.396], [1.912, 5.528, 21.565]]}}], "notes_on_the_results": {"notes": ["the search could add or remove atoms at the chemical potentials given, as if from a reservoir, and the interface energy includes what that gained; had the two crystals been their only source, with pure elements left over, the same cells would give 2.15 J/m², or less if those elements reacted in turn"]}, "run_times": ["structure search with the learned potential PET-MAD, 4 runs (78 to 187 atoms): 446 to 798 s each on 16 vCPUs (AMD EPYC).", "r²SCAN relaxation in our DFT code, 3 runs (78 to 187 atoms): 134 to 883 s each on 16 vCPUs (AMD EPYC).", "r²SCAN single point in our DFT code (78 atoms): 169 s on 16 vCPUs (AMD EPYC).", "r²SCAN single point in our DFT code, 2 runs (123 to 187 atoms): 147 to 245 s each on 16 vCPUs (AMD EPYC)."]}